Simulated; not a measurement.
{"subject": "Segregation of Ti in place of Al to the Σ5 (310)[001] symmetric tilt boundary of RuAl (CsCl type)", "series": ["Guests in place of Al at the Σ5 (310)[001] symmetric tilt boundary of RuAl (CsCl type), in which the guest changes", "Ti in place of Al at the grain boundaries of RuAl (CsCl type), in which the boundary changes"], "method": "Plane-wave PAW r²SCAN, at a cutoff of 450 eV, with no spin–orbit coupling, zero-point energy or entropy. The periodic cell has 156 sites and one guest for every 0.84 nm² of the boundary, 8.9 Å from its images. Its size is fixed, and its second boundary, whose atoms are held, is 12.5 Å away. The learned potential PET-MAD proposed forms at the boundary from 46 starts. r²SCAN relaxed 6 of those forms, mostly the likeliest to be lowest. The perfect crystal, in a cell of 128 sites, was searched likewise. Throughout, the perfect crystal included, the guest replaces one Al atom. It may prefer another sort of site, which isn't compared here. A guest beside a vacancy wasn't tried, and a large one may lie lower there. Relaxations ran to 0.015 eV/Å, looser than the program's default, on 4 k-points with a Gaussian smearing of 0.25 eV. Each energy is a single point on 26 k-points, at a smearing of 0.15 eV, with a search for lower electronic states, extrapolated to no smearing. In those the program solves a few k-points and interpolates to the rest, which isn't its default, and the search's trials take a coarser mesh. The other cells' meshes are about as dense. The other methods are such single points on r²SCAN's lowest structures, scaled to their own volume of RuAl: PBEsol (360 eV, lengths × 0.9975) and RPBE (360 eV, lengths × 1.0131). Neighbours are an element's atoms up to 1.25 times as far as its nearest. A segregation energy is a form's energy less that of the guest's lowest form in the perfect crystal, so a negative one means that the boundary binds it. Whether the guest would dissolve or precipitate isn't tested.", "known_errors": "In our tests on 6 cases in conducting compounds, twice the area moved the lowest segregation energy by 0.03 eV on average (3% of the mean size, and at most 0.05 eV), and the change in the work of separation by 0.02 eV on average (2% of the mean size, and at most 0.03 eV). Harder searches on other potentials found a form over 0.05 eV lower, in the bulk or at the boundary, in 1 of 20 random cases, and on the faces in 1 of 20. The wider cells were of NiAl, RuAl and TiN, the searches were in those, ZrN and TaN, and neither had a silicide or an antisite.", "lab_check": "Too few measurements could be compared to pass or fail our segregation energies in conducting compounds. Against the only one, a loosely measured free energy in NiAl, r²SCAN bound the guest too strongly, by 438% of the measured size.", "clean_boundary": {"method": "r²SCAN", "crystal": "CsCl type", "sigma": 5, "disorientation_deg": 36.87, "energy_J_m2": 1.424, "excess_volume_A": 0.25, "work_of_separation_J_m2": 3.66, "roomiest_hole_radius_A": 2.05, "roomiest_hole_radius_in_the_bulk_A": 1.67, "repeat_in_coincidence_cells": 1, "found_by": "A search of 759 trials on interatomic potentials, ranked by the learned PET-MAD, varied the grains' slide, the boundary's number of atoms and its repeat, at the crystal's composition. r²SCAN relaxed the lowest candidates, and this is the lowest of those that ended soundly, or the simplest that ties with it."}, "in_the_perfect_crystal": [{"form": "in place of Al", "r²SCAN": {"site_without_the_guest": {"neighbours": "8 Ru at a mean 2.58 Å and 6 Al at a mean 2.98 Å", "Voronoi_volume_A3": 13.3}, "guest_to_neighbours_A": {"Ru": [2.61, 2.61, 2.61, 2.61, 2.61, 2.61, 2.61, 2.61], "Al": [2.98, 2.98, 2.98, 2.98, 2.98, 2.98]}, "guest_Voronoi_volume_A3": 13.5, "largest_move_of_the_host_A": 0.02, "guest_Bader_charge_e": 1.5}}], "at_the_boundary": [{"form": "in place of Al, 3.2 Å from the plane", "such_places_per_nm2": 3.55, "r²SCAN": {"site_without_the_guest": {"neighbours": "8 Ru at a mean 2.61 Å and 6 Al at a mean 2.95 Å", "Voronoi_volume_A3": 13.4}, "guest_to_neighbours_A": {"Ru": [2.56, 2.56, 2.58, 2.58, 2.59, 2.59, 2.8, 2.8], "Al": [2.82, 2.93, 2.96, 2.98, 2.98, 3.04]}, "guest_Voronoi_volume_A3": 13.6, "largest_move_of_the_host_A": 0.03, "guest_Bader_charge_e": 1.49, "segregation_energy_eV": 0.12}}, {"form": "in place of Al, 0.6 Å from the plane (the roomiest site)", "such_places_per_nm2": 3.55, "r²SCAN": {"site_without_the_guest": {"neighbours": "4 Ru at a mean 2.52 Å and 6 Al at a mean 2.82 Å", "Voronoi_volume_A3": 15.2}, "guest_to_neighbours_A": {"Ru": [2.46, 2.46, 2.59, 2.59], "Al": [2.67, 2.73, 2.8, 2.89, 3.0, 3.0]}, "guest_Voronoi_volume_A3": 15.4, "largest_move_of_the_host_A": 0.04, "guest_Bader_charge_e": 1.37, "segregation_energy_eV": 0.14}}, {"form": "in place of Al, 2.6 Å from the plane", "such_places_per_nm2": 3.55, "r²SCAN": {"site_without_the_guest": {"neighbours": "8 Ru at a mean 2.59 Å and 5 Al at a mean 2.97 Å", "Voronoi_volume_A3": 13.4}, "guest_to_neighbours_A": {"Ru": [2.56, 2.56, 2.56, 2.56, 2.57, 2.57, 2.76, 2.76], "Al": [2.83, 2.96, 2.98, 2.98, 3.04]}, "guest_Voronoi_volume_A3": 13.6, "largest_move_of_the_host_A": 0.03, "guest_Bader_charge_e": 1.49, "segregation_energy_eV": 0.19}}, {"form": "in place of Al, 2.5 Å from the plane", "such_places_per_nm2": 3.55, "r²SCAN": {"site_without_the_guest": {"neighbours": "7 Ru at a mean 2.53 Å and 5 Al at a mean 2.97 Å", "Voronoi_volume_A3": 13.3}, "guest_to_neighbours_A": {"Ru": [2.45, 2.51, 2.51, 2.55, 2.55, 2.66, 2.66], "Al": [2.84, 2.87, 2.99, 2.99, 3.2]}, "guest_Voronoi_volume_A3": 13.8, "largest_move_of_the_host_A": 0.06, "guest_Bader_charge_e": 1.41, "segregation_energy_eV": 0.52}}, {"form": "in place of Al, 1.5 Å from the plane (the tightest site)", "such_places_per_nm2": 3.55, "r²SCAN": {"site_without_the_guest": {"neighbours": "7 Ru at a mean 2.50 Å and 5 Al at a mean 2.96 Å", "Voronoi_volume_A3": 13.0}, "guest_to_neighbours_A": {"Ru": [2.39, 2.5, 2.5, 2.5, 2.5, 2.65, 2.65], "Al": [2.82, 2.87, 2.98, 2.98, 3.17]}, "guest_Voronoi_volume_A3": 13.4, "largest_move_of_the_host_A": 0.07, "guest_Bader_charge_e": 1.39, "segregation_energy_eV": 0.63}}, {"form": "in place of Al, 0.9 Å from the plane", "such_places_per_nm2": 3.55, "r²SCAN": {"site_without_the_guest": {"neighbours": "7 Ru at a mean 2.54 Å and 5 Al at a mean 2.97 Å", "Voronoi_volume_A3": 13.5}, "guest_to_neighbours_A": {"Ru": [2.52, 2.52, 2.57, 2.57, 2.58, 2.58, 2.66], "Al": [2.8, 2.91, 2.94, 2.94, 3.29]}, "guest_Voronoi_volume_A3": 14.1, "largest_move_of_the_host_A": 0.09, "guest_Bader_charge_e": 1.38, "segregation_energy_eV": 0.66}}], "lowest_form": {"segregation_energy_eV": {"r²SCAN": 0.12, "PBEsol": 0.11, "RPBE": 0.1}, "agreement": "The methods agree on the sign. In r²SCAN, PBEsol and RPBE the guest prefers the bulk. They span 0.02 eV, or 17% of the largest."}, "cohesion": {"method": "The cell is parted at the weakest cut that was found for the clean boundary (others may be as weak) by 13 Å of vacuum, with a dipole correction, and relaxed. The change in the work of separation is the guest's energy on the faces less that in its lowest form at the boundary (Rice and Wang's measure), so a positive one strengthens it and a negative one embrittles it. This is ideal brittle parting, with no plasticity, and it matters only as far as the guest gathers there. r²SCAN relaxed 4 of the potential's forms on the faces.", "lab_check": "Too few measurements could be compared to pass or fail our changes to cohesion in conducting compounds. r²SCAN had the right sign for 0 of 2 guests that mechanical tests find to strengthen NiAl's boundaries, or for 2 of 2 with the guest left where the cut finds it. No other compound was checked.", "doubts": ["Some of these results are doubtful; see the notes after them."], "with_the_guest_in_its_lowest_form_on_or_just_under_either_face": {"form": "in place of Al, 3.0 Å beneath the outermost plane of a face that ends in Ru", "r²SCAN": {"site_without_the_guest": {"neighbours": "9 Ru at a mean 2.63 Å and 5 Al at a mean 2.97 Å", "Voronoi_volume_A3": 13.1}, "guest_to_neighbours_A": {"Ru": [2.52, 2.52, 2.54, 2.54, 2.59, 2.61, 2.65, 2.66], "Al": [2.87, 2.92, 2.98, 2.99, 3.08]}, "guest_Voronoi_volume_A3": 13.2, "largest_move_of_the_host_A": 0.05, "guest_Bader_charge_e": 1.48, "change_in_work_function_eV": -0.02, "segregation_energy_eV": 0.08}, "change_in_work_of_separation_eV_per_guest": {"r²SCAN": -0.04, "PBEsol": -0.03, "RPBE": -0.02}, "at_this_coverage": {"r²SCAN": {"J_m2": -0.01, "percent_of_the_clean_work": -0.2}}, "agreement": "In r²SCAN, PBEsol and RPBE the value is within 0.05 eV of zero."}, "with_the_guest_left_where_that_cut_finds_it": "That cut misses the guest, which stays 2.7 Å under a face.", "notes_on_the_results": {"doubts": ["In r²SCAN, PBEsol and RPBE, on the faces, the cell without the guest is magnetic, and the guest can change its moments."]}}, "structure": {"about": "The lowest form at the boundary, relaxed in r²SCAN, in Å, from the guest outwards. The boundary is normal to z.", "cell": [[8.949, 0.0, 0.0], [0.0, 9.433, 0.0], [0.0, 0.0, 25.033]], "atoms": "Ti 0.00 0.00 0.00; Ru 1.50 -1.83 -0.98; Ru -1.50 -1.83 -0.98; Ru 1.51 1.00 -1.83; Ru -1.51 1.00 -1.83; Ru -1.50 1.86 0.98; Ru 1.50 1.86 0.98; Ru 1.49 -1.03 2.13; Ru -1.49 -1.03 2.13; Al 0.00 -2.70 0.81; Al 0.00 1.01 2.75; Al 0.00 -0.84 -2.84; Al 2.97 -0.03 0.09; Al -2.97 -0.03 0.09; Al 0.00 2.90 -0.91; Al 0.00 3.61 1.81; Al -2.99 -2.69 0.80; Al 2.99 -2.69 0.80; Al 0.00 1.93 -3.68; Al 0.00 -3.76 -1.82; Al -2.99 1.01 2.75; Al 2.99 1.01 2.75; Al 2.99 -0.84 -2.85; Al -2.99 -0.84 -2.85; Al 2.99 2.91 -0.91; Al -2.99 2.91 -0.91; Al 0.00 -1.30 4.17; Ru 0.00 -3.73 3.01; Ru 1.49 -2.76 -3.72; Ru -1.49 -2.76 -3.72; Ru -1.50 -4.65 0.14; Ru 1.50 -4.65 0.14; Ru 4.47 0.98 -1.80; Ru 4.47 -1.81 -0.97; Ru -4.47 1.84 0.97; Ru 1.49 0.08 -4.73; Ru -1.49 0.08 -4.73; Ru 1.49 3.83 -2.78; Ru -1.49 3.83 -2.78; Al -3.00 3.61 1.81; Al 3.00 3.61 1.81; Ru -4.47 -1.02 2.14; Al 3.00 1.92 -3.69; Al -3.00 1.92 -3.69; Al 3.00 -3.76 -1.83; Al -3.00 -3.76 -1.83; Al 2.98 -1.30 4.17; Al -2.98 -1.30 4.17; Ru -1.49 3.55 3.92; Ru 1.50 3.55 3.92; Al 0.00 1.82 5.26; Ru 2.99 -3.73 3.01; Ru -2.99 -3.73 3.01; Al 0.00 -1.82 -5.59; Ru 1.49 -0.16 5.85; Ru -1.49 -0.16 5.85; Ru 1.49 -3.12 5.01; Ru -1.49 -3.12 5.01; Al -2.98 1.82 5.27; Al 2.98 1.82 5.27; Ru 1.49 2.90 -5.53; Ru -1.49 2.90 -5.53; Ru 4.47 -2.76 -3.73; Ru -4.47 -4.65 0.14; Ru 4.47 0.08 -4.73; Ru 4.47 3.83 -2.78; Al 0.00 -4.60 -4.67; Al 2.98 -1.83 -5.59; Al -2.98 -1.83 -5.59; Al 0.00 1.12 -6.58; Ru -4.47 3.56 3.93; Al 2.98 -4.60 -4.67; Al -2.98 -4.60 -4.67; Al 0.00 -2.01 6.93; Al 2.98 1.12 -6.58; Al -2.98 1.12 -6.58; Ru -4.47 -0.16 5.85; Ru 4.47 -3.12 5.01; Al 0.00 4.48 5.94; Ru -1.49 2.70 6.99; Ru 1.49 2.70 6.99; Ru 4.47 2.91 -5.54; Ru 1.49 -0.71 -7.52; Ru -1.49 -0.71 -7.52; Ru 1.49 -3.67 -6.67; Ru -1.49 -3.68 -6.67; Al 2.98 -2.01 6.93; Al -2.98 -2.01 6.93; Al 0.00 0.77 7.84; Al 2.98 4.48 5.94; Al -2.98 4.48 5.94; Al 0.00 3.78 -7.25; Al 2.98 0.77 7.84; Al -2.98 0.77 7.84; Al 2.98 3.78 -7.25; Al -2.99 3.78 -7.25; Al 0.00 -2.53 -8.35; Ru -4.47 2.70 7.00; Ru 4.47 -0.71 -7.52; Ru 4.47 -3.67 -6.67; Ru 1.49 -3.92 7.79; Ru -1.49 -3.92 7.79; Ru 1.49 2.05 -8.60; Ru -1.49 2.05 -8.60; Ru -1.49 -1.07 8.80; Ru 1.49 -1.07 8.80; Al 2.98 -2.53 -8.35; Al -2.99 -2.53 -8.35; Ru 0.00 -0.09 -9.52; Al 0.00 3.68 8.85; Ru 4.47 -3.92 7.80; Ru 4.47 2.05 -8.60; Ru 4.47 -1.07 8.80; Ru 2.98 -0.09 -9.52; Ru -2.99 -0.09 -9.52; Ru 1.49 1.76 9.73; Ru -1.49 1.76 9.73; Al 2.98 3.68 8.85; Al -2.98 3.68 8.85; Al 0.00 -3.00 9.68; Al 2.98 -3.00 9.68; Al -2.98 -3.00 9.68; Al 0.00 -0.09 10.70; Al 0.00 4.59 -9.78; Ru 1.49 -2.81 -10.38; Ru -1.49 -2.81 -10.38; Ru 4.47 1.76 9.73; Al 0.00 2.00 -10.72; Al 2.98 -0.09 10.70; Al -2.98 -0.09 10.70; Al 2.98 4.59 -9.78; Al -2.99 4.59 -9.78; Al 2.98 2.00 -10.72; Al -2.99 2.00 -10.72; Ru 4.47 -2.81 -10.38; Ru 1.49 4.61 10.72; Ru -1.49 4.61 10.72; Al 0.00 -1.15 -11.72; Ru 1.49 -2.03 11.55; Ru -1.49 -2.03 11.55; Al 0.00 2.68 11.60; Al 2.98 -1.15 -11.72; Al -2.98 -1.15 -11.72; Ru 1.49 3.75 -11.55; Ru -1.49 3.75 -11.55; Al 2.98 2.68 11.60; Al -2.98 2.68 11.60; Ru 4.47 4.61 10.72; Ru 1.49 0.82 -12.38; Ru -1.49 0.82 -12.38; Ru 4.47 -2.03 11.55; Ru 4.47 3.75 -11.55; Al 0.00 -3.81 -12.43; Ru 4.47 0.82 -12.38; Al 2.98 -3.81 -12.43; Al -2.98 -3.81 -12.43"}, "run_times": ["relaxations with the learned potential PET-MAD, which propose the guest's sites, 3 runs (128 to 156 atoms): 80 to 153 s each on 16 vCPUs (AMD EPYC).", "r²SCAN relaxation, 10 runs (128 to 156 atoms): 93 to 417 s each on 8 vCPUs (AMD EPYC).", "r²SCAN single point, with a search for lower electronic states, in the DFT code (128 atoms): 162 s on 16 vCPUs (AMD EPYC).", "r²SCAN single point, with a search for lower electronic states, in the DFT code, 11 runs (128 to 156 atoms): 29 to 248 s each on one H200.", "PBEsol stresses of the perfect crystal, for its lattice, in the DFT code (2 atoms): 5 s on 16 vCPUs (AMD EPYC).", "PBEsol single point, with a search for lower electronic states, in the DFT code (128 atoms): 149 s on 16 vCPUs (AMD EPYC).", "PBEsol single point, with a search for lower electronic states, in the DFT code, 5 runs (128 to 156 atoms): 17 to 105 s each on one H200.", "RPBE stresses of the perfect crystal, for its lattice, in the DFT code (2 atoms): 5 s on 16 vCPUs (AMD EPYC).", "RPBE single point, with a search for lower electronic states, in the DFT code, 4 runs (128 to 156 atoms): 24 to 67 s each on one H200.", "RPBE single point, with a search for lower electronic states, in the DFT code, 3 runs (128 to 156 atoms): 20 to 82 s each on one H100.", "r²SCAN single point, with a search for lower electronic states, in the DFT code, 2 runs (156 atoms): 49 to 140 s each on one H100.", "r²SCAN relaxation, in which at least one calculation stopped for want of memory: 240 s on 8 vCPUs (AMD EPYC).", "r²SCAN relaxation (156 atoms): 448 s on 16 vCPUs (AMD EPYC).", "r²SCAN relaxation, 8 runs (156 atoms): 21 to 40 s each on one H200.", "r²SCAN single point, with a search for lower electronic states, in the DFT code (156 atoms): 3,758 s on 32 vCPUs (AMD EPYC).", "PBEsol single point, with a search for lower electronic states, in the DFT code (156 atoms): 122 s on one H100."]}